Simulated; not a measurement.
{"title": "A matched pair for the selective deposition of Ru: Ru(tmm)(CO)₃, with SiMe₃(NMe₂) as the inhibitor, on Ru(0001) and on La₂O₃", "precursor": "Ru(tmm)(CO)₃ [tricarbonyl(trimethylenemethane)ruthenium]", "inhibitor": "SiMe₃(NMe₂) [(dimethylamino)trimethylsilane]", "co-reactant": "H₂ [hydrogen]", "series": ["Selective deposition: Ru(tmm)(CO)₃ [tricarbonyl(trimethylenemethane)ruthenium], after SiMe₃(NMe₂) [(dimethylamino)trimethylsilane], on two surfaces. The first is bare Ru(0001), and the second is each member in turn"], "method": "Plane-wave PAW DFT, on periodic slabs. Learned potentials quenched any glass and proposed the poses and paths, and r²SCAN+rVV10 refined the lowest, so it gives the structures, bond lengths and charges. The other functionals' energies are single points on those structures, with hybrids only where the slab has a gap. A lower pose or path may exist, and only a few sorts of first reaction were searched. On a layer those were up to three sorts at what is left of the surface, and one attack on the inhibitor.", "known_errors": "Such calculations failed our test of whether they predict a measured selectivity. A kinetic rule, which we fixed beforehand, turned their energies into a call of growth on one surface, on the other, or with no selectivity. It was right for 22 of 50 published cases (44%), where always saying “no selectivity” is right for 25. Of the 25 selective cases it got 6 and had 3 backwards, and it called 9 of the other 25 selective. Where all the functionals agreed it was right for 19 of 38. On 24 further cases it got 11, as does that same guess. This tests the slabs, the energies and that rule together, and says nothing of any one energy's accuracy. The simpler comparisons of rates that are given here weren't tested themselves, and neither they nor the methods' agreement should be read as a forecast of whether or where a film grows. Each surface is one small, ideal patch, which is taken to stay as it is. A rate is that of the most reactive site that was found, however scarce, so a face with few such sites can seem as reactive as one with many. Steps, grain boundaries, dirt, later reactions, the precursor's decomposition in the gas and the growth of nuclei are left out, so a ratio of first steps' rates isn't a film's selectivity. This method's transition states missed our check against measurements: r²SCAN+rVV10 put 18 of 19, mostly of small molecules on silicon and metals, lower against the gas than experiments do, and was off by 0.38 eV on average (76% of their mean size, or 3.7 decades in a rate at 250 °C), and rev-vdW-DF2 by 0.30 eV (59%). A second check judged r²SCAN+rVV10's mean errors by pass marks that we fixed beforehand. Its measurements are mostly of small molecules, and its desorptions mostly of weakly bound ones, near 200 K. The 55 free-energy barriers to desorption from metals were 22% off, mostly too high, which passes, but is no better than guessing one value for all (rev-vdW-DF2 was 30% off, mostly too low, and misses). Without Au and Ag r²SCAN+rVV10's error is 32%, which would miss. The 31 on bare oxides and graphite were 18% off, which passes (rev-vdW-DF2 was 29% off, and misses). The 20 prefactors of desorption were 1.5 decades off, mostly too high, which only just passes, but is no better than guessing one value for all. The 16 free-energy barriers to a first reaction on metals were 26% off, mostly too low, which misses (rev-vdW-DF2 was 26% off, mostly too low, and misses). The 14 free-energy barriers to a layer's decomposition on metals were 51% off, mostly too high, which misses, and is no better than guessing one value for all (rev-vdW-DF2 was 50% off, and misses). The worst was four times too high, in a perfect layer that left its fragments no free site, and 3 more layers gave no value. The 10 chances that a precursor reacts at a collision were 4.2 decades off, too high in 8, which misses, and is no better than guessing one value for all (rev-vdW-DF2 was 4.0 decades off, too high in 8, and misses). About half of those references are our estimates from the dose that saturates a face, whereas the calculation is for its best site. The 12 chances that H₂ or CH₄ reacts at a collision with a metal were 1.6 decades off, too high in 12, which passes (rev-vdW-DF2 was 1.0 decades off, too high in 10, and passes). The 43 full layers' densities were 27% off, which misses. On metals the outcome was right for 42 of 43 molecules that react on heating, and 18 of 27 that leave whole, which misses. Another 5 of its slowest cases hadn't ended. No rate was checked for a precursor of Mo, Ru or Hf, on a native oxide, or for any precursor on a layer. The La₂O₃ slab isn't in its lowest form. The values here count from the slab as it was prepared, unless they say otherwise. We didn't test whether a state has taken a lower form.", "definitions": "Energies are electronic ones, in eV, with no zero-point term. A binding energy, a top and a reaction energy count from the surface and the molecule apart, and are negative where they lie lower. A reaction's top is its highest saddle, or what stands in for one, and its products may lie higher still. Its barrier is that top above the whole molecule's bound state, as it's given. No barrier was searched between that state and the gas or a path's start, so the desorption barrier is taken as the binding's size. A reaction's values are those of the site where its path was followed, and its product may lie lower at another. A table of the fastest reaction's rates takes each method's own fastest at each temperature. But on a layer each reaction's way in from the gas was followed too, and gives the top where it's the harder step. A layer's loss counts from the intact layer, with any co-reactant apart. It's that of one of the better-held molecules, so a weaker one may go sooner, and the last ones later. A method that has no value for it is given r²SCAN+rVV10's in the fates. Those and the uptakes are a freshly dosed layer's, before any co-reactant. A star marks what is bound to the surface, and ·H a molecule or ligand that has taken up a hydrogen.", "rates": {"about": "Rates are by transition-state theory, from each named method's energies on r²SCAN+rVV10's structures, with a value for each temperature. The spread is the range of the methods' logarithms. rev-vdW-DF2 and optB88-vdW are close kin, so their agreement shows little. Gases are ideal, with their translation, rigid rotation, symmetry number and spin. Calculated vibrations are r²SCAN+rVV10's harmonic ones, of the whole molecule and of the surface's light atoms that it engages. A small imaginary one counts as real, and any under 50 cm⁻¹ is raised to that. Estimated vibrations come from a rule of ours, which turns a gas's rigid motions into soft vibrations and is fitted to calculated ones, so their prefactors are only typical ones. On 919 calculated states, most of them outside that fit, it misses the free energy's thermal part by 12% on average (about 13-fold in a rate at 280 °C), and by far more with bulky ligands, so it's shifted to match a like calculated state where there is one. For a bulky precursor that is bonded or reacting on an insulator's layer, that shift instead comes from fits of ours to how tightly its structure is held, made on about 4,000 calculated states. With each face left out in turn, they miss those states' thermal part by 5% on average (about threefold in a rate at 250 °C). They're less sure in the most crowded states, and at a top that is no saddle. On a conductor's layer the same fits are used, and are less sure, since they were made on insulators. They're corrected there by half of their mean miss on the clean face, for that precursor or else for others. Every site is taken to cover 0.2 nm², to match the calculated one, to ignore its neighbours and to trap each molecule that strikes it while it's empty. Desorption follows from that by detailed balance. “At once” marks a constant over kT/h, about 10¹³ s⁻¹, where this theory fails and no spread is given. A reaction's rate is how fast an unreacted site is converted for good, if that were its only reaction. A product can fall back until its by-product leaves, or until a further step uses it up, which is assumed to take a second. Only the time that a site spends unreacted is counted, unless a reaction's note says otherwise, so a rate can exceed that step's. A layer's group that leaves as a molecule counts as lost only once it's in the gas. An H atom that splits off an arriving molecule on a metal is assumed not to return. The rate includes the wait for a molecule, so it can't exceed the collisions, and methods that all reach that limit may still differ on the barrier. Tunnelling, other conformers and a weakly bound molecule's free gliding are left out, so the spread isn't the whole error. These are single steps on an ideal face, and not rates of growth.", "celsius": [150, 250, 350], "pressures_Pa": {"precursor": 10, "inhibitor": 100, "co-reactant": 100}}, "surfaces": {"Ru(0001)": {"is": "bare Ru(0001)", "work_function_eV": {"r²SCAN+rVV10": 5.15}}, "La₂O₃": {"is": "hydroxylated hexagonal La₂O₃(0001), with 10.0 OH per nm²", "note": "The ending has many forms. This is the lowest that a search found in this cell, and an adsorbate may bring about a lower one.", "slab's_band_edges_from_the_vacuum_eV": {"r²SCAN+rVV10": {"highest_filled": -4.61, "lowest_empty": -0.85}, "HSE06-D3(BJ)": {"highest_filled": -5.22, "lowest_empty": -0.83}}}}, "precursor_on_the_clean_surfaces": {"Ru(0001)": {"doubts": ["Some of these results are doubtful; see the notes after them."], "whole_molecule": {"held_by": "10 bonds between its C and the face's Ru, 3 bonds between its Ru and the face's Ru and 1 bond between its O and the face's Ru", "shortest_distances_Å": {"its C to the face's Ru": 2.0, "its Ru to the face's Ru": 2.66, "its O to the face's Ru": 2.19}, "its_most_stretched_bond": "Ru–C, by 61%", "bader_charge_of_the_bound_molecule_e": -1.39, "binding_energy_eV": {"r²SCAN+rVV10": -4.17, "rev-vdW-DF2": -3.54, "optB88-vdW": -3.2, "spread": "0.97 eV (23%)"}, "vibrations": "calculated", "desorption": {"log10_prefactor_per_second_at_250_C": 18.9, "log10_rate_constant_per_second": {"r²SCAN+rVV10": [-32.3, -22.5, -15.8], "rev-vdW-DF2": [-24.7, -16.3, -10.7], "optB88-vdW": [-20.7, -13.1, -8.0], "spread": [11.6, 9.4, 7.8]}}}, "fastest_reaction_by_r²SCAN+rVV10_at_250_C": {"equation": "Ru(tmm)(CO)₃ → C₇H₅O₃Ru* + H*, by C–H scission", "doubts": ["Its top is the highest structure on the lowest way through all that DFT's search calculated, and may be no true saddle.", "Some of these results are doubtful; see the notes after them."], "sort": "scission of one of its C–H bonds", "lengths_at_its_top_Å": {"C–H, parting": 1.57}, "bader_charge_of_the_gas's_atoms_at_its_end_e": -1.74, "vibrations": "calculated", "log10_prefactor_per_second_at_250_C": 13.1, "notes_on_the_results": {"doubts": ["An approximate top stands in for its transition state, so its rate is rough."]}}, "other_reactions": [{"equation": "Ru(tmm)(CO)₃ → Ru(tmm)(CO)₂* + CO*", "doubts": ["Some of these results are doubtful; see the notes after them."], "notes_on_the_results": {"doubts": ["At 250 °C its product mostly falls back.", "Its top has no imaginary vibration among the atoms that were moved, so it's very flat, or needs more of the face to move.", "Its reaction energy is that of a lower form of the product, to which no way was calculated."]}}], "notes_on_the_results": {"doubts": ["The bound molecule has a bond far longer than in the gas (Ru–C, by 61%), so it's only loosely called whole. Its binding, and the barriers that count from it, are those of a molecule that has already opened or partly come apart."]}}, "La₂O₃": {"cell": "1.20 nm², 108 atoms before the gas, 1×1 k-points and 540 eV", "doubts": ["Some of these results are doubtful; see the notes after them."], "whole_molecule": {"held_by": "no bond or hydrogen bond, going by distances", "shortest_distances_Å": {"its H to the face's La": 3.03}, "bader_charge_of_the_bound_molecule_e": -0.04, "binding_energy_eV": {"r²SCAN+rVV10": -0.76, "rev-vdW-DF2": -0.59, "optB88-vdW": -0.8, "HSE06-D3(BJ)": -0.93, "ωB97M-V": -0.75, "spread": "0.34 eV (45%)"}, "vibrations": "calculated", "desorption": {"log10_prefactor_per_second_at_250_C": 17.1, "log10_rate_constant_per_second": {"r²SCAN+rVV10": [9.4, 10.9, 11.9], "rev-vdW-DF2": [11.4, 12.5, "at once"], "optB88-vdW": [8.9, 10.5, 11.5], "HSE06-D3(BJ)": [7.4, 9.3, 10.5], "ωB97M-V": [9.5, 10.9, 11.9], "spread": [4.0, 3.2, null]}}}, "fastest_reaction_by_r²SCAN+rVV10_at_250_C": {"equation": "Ru(tmm)(CO)₃ → RuC₇H₆O₃*, with new covalent bonds, and then H₂O leaves to the gas, having formed from the face's own OH groups", "doubts": ["Some of these results are doubtful; see the notes after them."], "sort": "a reaction in which the face's O–H bond parts", "lengths_at_its_top_Å": {"O–H, parting": 1.0, "C–O, forming": 1.95}, "reaction_energy_with_the_by_product_in_the_gas_eV": {"r²SCAN+rVV10": -0.26, "rev-vdW-DF2": -0.12, "optB88-vdW": -0.22, "HSE06-D3(BJ)": -0.48, "ωB97M-V": -0.02, "spread": "0.46 eV (177%)"}, "desorption_barrier_of_the_by_product_eV": {"r²SCAN+rVV10": 1.01, "rev-vdW-DF2": 0.9, "optB88-vdW": 0.94, "HSE06-D3(BJ)": 0.93, "ωB97M-V": 0.97, "spread": "0.11 eV (11%)"}, "vibrations": "calculated", "log10_prefactor_per_second_at_250_C": 11.9, "notes_on_the_results": {"doubts": ["Its by-product was taken away and the rest relaxed. A short scan of any bond that held it met nothing harder than the reaction itself, but no saddle was searched for, so the rate is an upper limit."]}}, "other_reactions": [{"equation": "O–H* + Ru(tmm)(CO)₃ → O–Ru(CO)₃(tmm·H)*", "doubts": ["Some of these results are doubtful; see the notes after them."], "notes_on_the_results": {"doubts": ["At 250 °C its product mostly falls back.", "Its saddle is very loose, or another motion's."]}}, {"equation": "Ru(tmm)(CO)₃ → Ru(tmm)(CO)₂* + CO", "doubts": ["Some of these results are doubtful; see the notes after them."], "r²SCAN+rVV10": {"reaction_energy_with_the_by_product_in_the_gas_eV": 0.67}, "notes_on_the_results": {"doubts": ["Another proposed path, which might be lower, came to nothing in DFT."]}}], "notes_on_the_results": {"doubts": ["The face has rearranged under the bound molecule, in that 1 of its La–O bonds parted. The binding includes that, and no barrier to it was searched for."]}}}, "inhibitor_on_the_clean_surfaces": {"Ru(0001)": {"whole_molecule": {"held_by": "1 bond between its N and the face's Ru", "shortest_distances_Å": {"its N to the face's Ru": 2.35}, "its_most_stretched_bond": "Si–N, by 5%", "bader_charge_of_the_bound_molecule_e": 0.03, "binding_energy_eV": {"r²SCAN+rVV10": -1.45, "rev-vdW-DF2": -1.1, "optB88-vdW": -1.15, "spread": "0.35 eV (24%)"}, "vibrations": "calculated", "desorption": {"log10_prefactor_per_second_at_250_C": 18.7, "log10_rate_constant_per_second": {"r²SCAN+rVV10": [1.7, 5.0, 7.2], "rev-vdW-DF2": [5.9, 8.4, 10.0], "optB88-vdW": [5.3, 7.9, 9.6], "spread": [4.2, 3.4, 2.8]}}}, "fastest_reaction_by_r²SCAN+rVV10_at_250_C": {"equation": "SiMe₃(NMe₂) → C₅H₁₄NSi* + H*, by C–H scission", "doubts": ["Some of these results are doubtful; see the notes after them."], "sort": "scission of one of its C–H bonds", "lengths_at_its_top_Å": {"C–H, parting": 1.45}, "bader_charge_of_the_gas's_atoms_at_its_end_e": -0.6, "reaction_energy_eV": {"r²SCAN+rVV10": -2.25, "rev-vdW-DF2": -1.81, "optB88-vdW": -1.68, "spread": "0.57 eV (25%)"}, "vibrations": "calculated", "log10_prefactor_per_second_at_250_C": 12.0, "notes_on_the_results": {"doubts": ["Its reaction energy is that of a lower form of the product, to which no way was calculated."]}}, "other_reactions": [{"equation": "SiMe₃(NMe₂) → SiMe₃* + NMe₂*", "doubts": ["Some of these results are doubtful; see the notes after them."], "r²SCAN+rVV10": {"reaction_energy_eV": -2.14}, "notes_on_the_results": {"doubts": ["No path was found.", "On its path the molecule comes near its periodic image, so the values include that contact.", "Its reaction energy is that of a lower form of the product, to which no way was calculated."]}}]}, "La₂O₃": {"cell": "1.20 nm², 108 atoms before the gas, 1×1 k-points and 540 eV", "whole_molecule": {"held_by": "1 hydrogen bond between its N and the face's H", "shortest_distances_Å": {"its N to the face's H": 1.91}, "bader_charge_of_the_bound_molecule_e": 0.01, "binding_energy_eV": {"r²SCAN+rVV10": -0.79, "rev-vdW-DF2": -0.67, "optB88-vdW": -0.88, "HSE06-D3(BJ)": -0.97, "ωB97M-V": -0.79, "spread": "0.30 eV (38%)"}, "vibrations": "calculated", "desorption": {"log10_prefactor_per_second_at_250_C": 18.0, "log10_rate_constant_per_second": {"r²SCAN+rVV10": [9.9, 11.5, 12.5], "rev-vdW-DF2": [11.3, 12.6, "at once"], "optB88-vdW": [8.8, 10.6, 11.7], "HSE06-D3(BJ)": [7.8, 9.7, 11.1], "ωB97M-V": [9.9, 11.5, 12.5], "spread": [3.5, 2.9, null]}}}, "fastest_reaction_by_r²SCAN+rVV10_at_250_C": {"equation": "O–H* + SiMe₃(NMe₂) → O–SiMe₃* + HNMe₂", "sort": "exchange of its NMe₂ with the face's O–H", "lengths_at_its_top_Å": {"O–H, parting": 1.03, "H–N, forming": 1.59, "Si–O, forming": 1.78}, "reaction_energy_with_the_by_product_in_the_gas_eV": {"r²SCAN+rVV10": -1.12, "rev-vdW-DF2": -0.99, "optB88-vdW": -1.14, "HSE06-D3(BJ)": -1.31, "ωB97M-V": -1.13, "spread": "0.32 eV (29%)"}, "desorption_barrier_of_the_by_product_eV": {"r²SCAN+rVV10": 0.67, "rev-vdW-DF2": 0.62, "optB88-vdW": 0.73, "HSE06-D3(BJ)": 0.73, "ωB97M-V": 0.65, "spread": "0.11 eV (16%)"}, "vibrations": "calculated", "log10_prefactor_per_second_at_250_C": 10.7}, "other_reactions": [{"equation": "SiMe₃(NMe₂) → SiMe₃* + NMe₂*, with further changes of bonds", "r²SCAN+rVV10": {"reaction_energy_eV": -1.72}, "notes_on_the_results": {"doubts": ["Bonds other than its own changed too, and the energies include that."]}}]}}, "inhibitor_layers": {"Ru(0001)": {"form": "a layer of SiC₅H₁₄N from SiMe₃(NMe₂), held by C–Ru and N–Ru bonds (SiMe₃(NMe₂) → SiC₅H₁₄N* + ½ H₂)", "molecules_in_the_cell": 3, "molecules_per_nm2": 1.9, "height_Å": 5.4, "bonds_to_the_face": {"C–Ru": {"for_each_molecule": 3.0, "mean_Å": 2.33}, "N–Ru": {"for_each_molecule": 1.0, "mean_Å": 2.34}}, "share_of_the_face_hidden_from_above": 0.8, "widest_opening_from_above_Å": 1.8, "widest_opening_with_one_missing_Å": 7.6, "energy_of_adding_the_first_eV": {"r²SCAN+rVV10": -1.65, "rev-vdW-DF2": -1.35, "optB88-vdW": -1.29, "spread": "0.36 eV (22%)"}, "loss_by_heat": {"equation": "C₅H₁₄NSi* → CH₂* + C₄H₁₂NSi*", "doubts": ["Only the scission of one of each molecule's Si–C bonds was searched. Its other bonds may part far sooner.", "Some of these results are doubtful; see the notes after them."], "reaction_energy_eV": {"r²SCAN+rVV10": -0.73, "rev-vdW-DF2": -0.68, "optB88-vdW": -0.59, "spread": "0.14 eV (19%)"}, "vibrations": "calculated and estimated", "log10_rate_of_crossing_its_top_per_molecule_per_second": {"r²SCAN+rVV10": [10.1, 10.6, 11.0], "rev-vdW-DF2": [10.3, 10.8, 11.1], "optB88-vdW": [9.4, 10.1, 10.5], "spread": [0.9, 0.7, 0.6]}, "notes_on_the_results": {"doubts": ["By r²SCAN+rVV10 at 250 °C its product mostly falls back, so its rate of crossing is an upper limit on its decomposing by this path.", "Another proposed path, which might be lower, came to nothing in DFT.", "In C₅H₁₄NSi* → CH₂* + C₄H₁₂NSi* nothing was followed to the gas. Its products were reached by no joined path, and may still lie far above their lowest places. So the molecule may decompose nearly as fast as it crosses that top.", "Its reaction energy is that of a lower form of the product, to which no way was calculated."]}}, "loss_by_H₂": {"equation": "C₅H₁₄NSi* + H₂ → SiMe₃(NMe₂) + H*", "doubts": ["Some of these results are doubtful; see the notes after them."], "reaction_energy_with_the_by_product_in_the_gas_eV": {"r²SCAN+rVV10": 0.61, "rev-vdW-DF2": 0.45, "optB88-vdW": 0.54, "spread": "0.16 eV (26%)"}, "vibrations": "calculated", "log10_rate_per_molecule_per_second": {"r²SCAN+rVV10": [-1.6, 2.5, 4.5], "rev-vdW-DF2": [1.6, 3.6, 3.9], "optB88-vdW": [2.0, 3.4, 3.5], "spread": [3.6, 1.1, 1.0]}, "notes_on_the_results": {"doubts": ["Its path passes through a minimum at -1.14 eV in r²SCAN+rVV10, and its rate includes the wait there, with another state's vibrations standing in for that minimum's.", "This is of H₂'s binding. The face has rearranged under the bound molecule, in that 2 of its Ru–C and 1 of its Ru–H bonds parted. The binding includes that, and no barrier to it was searched for.", "This is of H₂'s binding. The bound molecule has a bond far longer than in the gas (H–H, by 31%), so it's only loosely called whole.", "The layer is crowded, in that its weakest molecule gains 0.4 eV less than a lone one in r²SCAN+rVV10. Any one molecule's loss can relieve that, so a fast loss may only thin the layer."]}}}, "La₂O₃": {"form": "a layer of SiC₃H₉ from SiMe₃(NMe₂), held by Si–O bonds, in place of some of the face's H (SiMe₃(NMe₂) + H* → SiC₃H₉* + C₂H₇N)", "molecules_in_the_cell": 3, "molecules_per_nm2": 2.5, "height_Å": 3.6, "bonds_to_the_face": {"Si–O": {"for_each_molecule": 1.0, "mean_Å": 1.62}}, "share_of_the_face_hidden_from_above": 0.82, "widest_opening_from_above_Å": 1.1, "widest_opening_with_one_missing_Å": 6.1, "face's_protons_left_in_the_cell": {"O–H": 9}, "energy_of_adding_the_first_eV": {"r²SCAN+rVV10": -1.13, "rev-vdW-DF2": -1.0, "optB88-vdW": -1.15, "HSE06-D3(BJ)": -1.33, "ωB97M-V": -1.15, "spread": "0.33 eV (29%)"}, "notes_on_the_results": {"doubts": ["By r²SCAN+rVV10 this form wouldn't be taken up in 100 s at 100 Pa and then stay for a second, between 100 and 300 °C, so the layer may not form."]}}}, "precursor_on_a_full_layer": {"Ru(0001)": {"note": "These take the layer as given, though r²SCAN+rVV10 doesn't show it to stay at 150 or 250 or 350 °C.", "cell": "1.57 nm², with 163 atoms in the slab and its layer, 2×2 k-points and a cutoff of 540 eV", "not_searched": ["No attack on the inhibitor was searched, since none of the usual sorts suits it and this precursor."], "whole_molecule": {"held_by": "no bond or hydrogen bond, going by distances", "shortest_distances_Å": {"its O to an inhibitor's H": 2.4}, "height_of_its_Ru_above_the_undisturbed_layer's_highest_heavy_atom_Å": 2.3, "bader_charge_of_the_bound_molecule_e": -0.02, "binding_energy_eV": {"r²SCAN+rVV10": -0.45, "rev-vdW-DF2": -0.33, "optB88-vdW": -0.55, "spread": "0.22 eV (49%)"}, "vibrations": "estimated", "desorption": {"log10_rate_constant_per_second": {"r²SCAN+rVV10": ["at once", "at once", "at once"], "rev-vdW-DF2": ["at once", "at once", "at once"], "optB88-vdW": [12.3, "at once", "at once"]}}}, "notes_on_the_results": {"doubts": ["The whole precursor binds more strongly once it has entered between the inhibitors, which is listed as a reaction."]}}, "La₂O₃": "It wasn't calculated, since this layer isn't shown to stay at any of these temperatures, by any of the methods."}, "precursor_on_a_layer_with_one_molecule_missing": {"Ru(0001)": {"note": "These take the layer as given, though r²SCAN+rVV10 doesn't show it to stay at 150 or 250 or 350 °C.", "cell": "1.57 nm², with 142 atoms in the slab and its layer, 2×2 k-points and a cutoff of 540 eV", "not_searched": ["No further reaction was searched, since in the learned potential the precursor reacts freely with the face itself."], "whole_molecule": {"held_by": "bonding of its C to the face's Ru, bonding of its Ru to the face's Ru and bonding of its O to the face's Ru", "shortest_distances_Å": {"its Ru to the face's Ru": 2.62, "its C to the face's Ru": 1.95}, "height_of_its_Ru_above_the_undisturbed_layer's_highest_heavy_atom_Å": -2.3, "bader_charge_of_the_bound_molecule_e": -1.38, "binding_energy_eV": {"r²SCAN+rVV10": -3.9, "rev-vdW-DF2": -3.33, "optB88-vdW": -3.19, "spread": "0.71 eV (18%)"}, "vibrations": "estimated", "desorption": {"log10_prefactor_per_second_at_250_C": 19.0, "log10_rate_constant_per_second": {"r²SCAN+rVV10": [-27.3, -18.4, -12.4], "rev-vdW-DF2": [-20.4, -12.9, -7.8], "optB88-vdW": [-18.8, -11.6, -6.7], "spread": [8.5, 6.8, 5.7]}}}, "fastest_reaction_by_r²SCAN+rVV10_at_250_C": {"equation": "Ru(tmm)(CO)₃ → Ru(tmm)(CO)₂* + CO*", "doubts": ["Some of these results are doubtful; see the notes after them."], "sort": "scission of its Ru–CO bond", "reaction_energy_eV": {"r²SCAN+rVV10": -3.65, "rev-vdW-DF2": -2.98, "optB88-vdW": -2.99, "spread": "0.67 eV (18%)"}, "vibrations": "estimated", "notes_on_the_results": {"doubts": ["Its energy rises all the way to its products, with no transition state. By r²SCAN+rVV10 at 250 °C its product mostly falls back, so its rate rests on the assumed further step, and would be higher if that is quicker, as when its parts move apart on the metal or one of them desorbs."]}}}, "La₂O₃": "It wasn't calculated, since this layer isn't shown to stay at any of these temperatures, by any of the methods."}, "comparison": {"about": "These are calculated steps on ideal slabs, and no forecast of whether or where a film grows, even where the methods agree. A rule that we built on such steps called 22 of 50 published cases of selective deposition rightly (44%), where always saying “no selectivity” gets 25. What follows comes from the same states as the rates above. The precursor's uptake is how often an empty site gains it for at least a second. Where the bound molecule stays that long, every collision is assumed to count, less any that a calculated saddle before that state turns back. Otherwise it's the collisions times the chance of its likeliest reaction that leaves its central atom there. It has a range where a product can fall back or carry that atom off, or where the whole molecule, if it ignored its neighbours, would fill most sites but leaves within a second, as the further step that uses that state up takes a second or no time. Where r²SCAN+rVV10 has a by-product leave within that second, its calculated exit is the further step, and gives no range. By our own criterion the inhibitor stays where a lone molecule takes the layer's form within 100 s at 100 Pa, and then can't return to the gas within a second. A form that loses an H to a metal, or an acidic one to a bare metallic nitride's N or a metal's adsorbed O (whose hop to the metal is assumed), stays instead unless it's over 0.2 eV uphill in free energy, with that H adsorbed or gone as H₂ at 0.1 Pa, and always where we lack the H's energy. The layer is then taken to be complete, unless heat removes one of its molecules, or takes one over the top of a scission on a metal (other than a β hydrogen's), within a second, which may only thin it, and the precursor then has no rate. Nor has it where a form that wouldn't last crosses such a top, or loses one of two fragments other than H, sooner than it returns to the gas. Otherwise, where no form stays the surface is taken to be clean, though a few molecules may still break there, and where only another form does, whose layer wasn't calculated, the precursor has no rate. A layer is full by our own cut-off on what a further molecule gains, and a missing molecule's site is as it was before the inhibitor came. Further bonds, cross-links and reactions of a molecule's leftover ligands are left out, and only a few sorts of loss were searched. A form that has given off a by-product is assumed not to return, though on a hydroxylated oxide it might, by taking a neighbouring OH's proton.", "the_inhibitor's_fate": {"Ru(0001)": {"note": "These leave out a possible way of decomposing, which wasn't searched.", "r²SCAN+rVV10": ["thins or decomposes", "thins or decomposes", "thins or decomposes"], "rev-vdW-DF2": ["thins or decomposes", "thins or decomposes", "thins or decomposes"], "optB88-vdW": ["thins or decomposes", "thins or decomposes", "thins or decomposes"]}, "La₂O₃": {"r²SCAN+rVV10": ["reacts too slowly to stay", "reacts too slowly to stay", "reacts too slowly to stay"], "rev-vdW-DF2": ["reacts too slowly to stay", "reacts too slowly to stay", "reacts too slowly to stay"], "optB88-vdW": ["reacts too slowly to stay", "reacts too slowly to stay", "reacts too slowly to stay"], "HSE06-D3(BJ)": ["reacts too slowly to stay", "reacts too slowly to stay", "reacts too slowly to stay"], "ωB97M-V": ["reacts too slowly to stay", "reacts too slowly to stay", "reacts too slowly to stay"]}}, "log10_of_the_precursor's_uptake_on_Ru(0001)_over_that_on_La₂O₃": {"without the inhibitor": {"r²SCAN+rVV10": [4.0, 4.2, 4.4], "rev-vdW-DF2": [6.0, 5.9, 5.8], "optB88-vdW": [3.6, 3.9, 4.1], "spread": [2.4, 2.0, 1.7]}}, "at_250_C": {"the inhibitor": "By r²SCAN+rVV10, on Ru(0001) the inhibitor thins or decomposes, and on La₂O₃ it reacts too slowly to stay. On Ru(0001) heat breaks up a better-held molecule of the layer in very roughly 10^-11 s (C₅H₁₄NSi* → CH₂* + C₄H₁₂NSi*, -0.7 eV), though its fragments may rejoin. What that leaves can differ from the calculated gap. On Ru(0001) H₂ removes a better-held molecule of the layer in about 10^-3 s (C₅H₁₄NSi* + H₂ → SiMe₃(NMe₂) + H*, +0.6 eV), which may only thin it, as it's crowded. What that leaves can differ from the calculated gap. On La₂O₃ the inhibitor would react in about 10^4.6 s, so a longer dose or a slightly lower barrier would leave some of it.", "without the inhibitor": "By r²SCAN+rVV10, on Ru(0001) the precursor binds by 4.2 eV and stays, and is assumed to be taken up at every collision, which is an upper limit, as any barrier on its way in is left out. On Ru(0001) its bound state already has a bond far longer than in the gas, and so is partly reacted. On La₂O₃ the precursor is taken up by reacting (Ru(tmm)(CO)₃ → RuC₇H₆O₃*, with new covalent bonds, and then H₂O leaves to the gas, having formed from the face's own OH groups), at about 10^0 s⁻¹. On La₂O₃ part of that reaction's way has no calculated top, so the rate may be too high. Its calculated uptake is at least tenfold faster on Ru(0001) by all 3 methods. It's over 1 s⁻¹ on both by optB88-vdW."}}}